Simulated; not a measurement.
{"material": "Sb(0001) on LaAlO₃(10−14) (rhombohedral perovskite structure)", "family": "metal films on oxides and halides", "design": {"metal": "Sb(0001)", "substrate": "LaAlO3(10-14)"}, "interface": "Sb(0001) on LaAlO₃(10−14) (rhombohedral perovskite structure)", "metal_structure": "α-arsenic", "model": "A clean film on a clean face, at 0 K. It is strained to a common cell with at least six of its atoms to a layer, and never to a smaller one or a multiple of that, even where the two lattices match, so it usually meets the face at many different sites. The work of adhesion is the work to part them, or twice the metal's surface energy if that is less. The contact angle follows from it by the Young–Dupré equation.", "method": "r²SCAN+rVV10 with PAW at 450 eV, in the DFT code. The learned potential PET-MAD searched for the face's reconstruction and the film's placing, and DFT relaxed the lowest that it found, with the ceramic's lower half held and the film's outer layers rigid. There is no dipole correction. Each material's crystal and surface energy, and an insulator's band edges, were calculated once beforehand, and aren't among this design's timed runs.", "check_against_measurements": {"summary": "The work of adhesion was compared with published wetting, mostly read at second hand (Harding 1970, Ogino 1973, Li 1992, Gladkikh 2015, and others). Nearly all is of liquid drops, whose works were divided by 0.78, the median ratio of the liquids' measured tensions to the calculated surface energies. On 46 pairs, changes were 0.73 J/m² off, against 0.84 for predicting none, but changes of substrate alone were no better than predicting none, and Fe, Co and Ni on silica came out about 1 J/m² too low. So the least change is supported only for a change of metal. A single contact angle, fitted to all pairs, does better, at 0.60. Pairs that reacted in the laboratory were left out, though some are allowed here, such as Ti on MgO. The angle was not scored, and the height and the barrier are unchecked. Three pairs that were found later, on Y₂O₃ and BaTiO₃, were missed by 0.4 to 0.6 J/m², and leave those figures nearly as they are. Only 16 of the listed crystals were compared, so the rest are unchecked, as are films of Sb, Bi and compounds.", "properties": {"work of adhesion": {"bar": "missed, with an error in a change of 0.73 J/m² where at most 0.45 was allowed, and 73% of signs right where 80% were needed", "least_change_taken_as_resolved": "0.8 J/m²"}}, "failed": {"a work of adhesion's change between two substrates": "an error in a change of 0.68 J/m², against a bar of 0.45 and 0.60 for predicting no change"}}, "known_limit": "The work to part is the strained film's, while the metal's surface energy is the unstrained one. The contact angle, the cap on the work of adhesion and any interface energy therefore mix the two, and may be biased where the strain changes the film's area by over 5%, as it does in this cell. The size of that bias wasn't calculated.", "warnings": ["To fit the cell, the film is strained by over 7% in one direction, far more than a thick film would hold. The work to part is that strained film's, while the metal's surface energy, which sets the contact angle and caps the work of adhesion, is the unstrained one."], "work_of_adhesion_J_per_m2": 0.39, "work_to_part_J_per_m2": 0.39, "work_to_part_before_sides_relax_J_per_m2": 0.41, "work_to_part_by_PET_MAD_J_per_m2": 0.24, "given_back_as_sides_relax_J_per_m2": {"film": 0.01, "ceramic": 0.01}, "contact_angle_degrees": 72, "metal_surface_energy_J_per_m2": 0.3, "ceramic_surface_energy_mean_of_both_faces_J_per_m2": 1.85, "first_layer_above_highest_ceramic_atom_angstrom": 2.58, "first_layer_to_nearest_ceramic_atom": {"Sb–O": {"least_angstrom": 3.28, "mean_angstrom": 3.34, "film_atoms": 8, "film_atoms_near_the_least": 8, "near_means_within_angstrom": 0.35}, "Sb–La": {"least_angstrom": 3.58, "mean_angstrom": 3.84, "film_atoms": 8, "film_atoms_near_the_least": 6, "near_means_within_angstrom": 0.35}, "Sb–Al": {"least_angstrom": 4.13, "mean_angstrom": 4.38, "film_atoms": 8, "film_atoms_near_the_least": 5, "near_means_within_angstrom": 0.35}}, "in_the_top_angstrom_of_a_cell_of_the_bare_face": "4 O and 2 La", "area_angstrom2": 121.5, "film_principal_strains": [0.009, -0.0723], "angle_as_laid_between_film_shortest_in_plane_bond_and_face_shortest_repeat_degrees": 0.0, "k_mesh": [4, 2, 1], "electron_barrier_with_HSE06_edges_eV": 2.0, "ceramic_HSE06_gap_on_its_mesh_eV": 5.29, "barrier_range_over_the_middle_atoms_eV": 0.21, "barrier_definition": "The bulk's HSE06 conduction edge, lined up on the electrostatic potential at the slab's middle atoms, less the slab's r²SCAN+rVV10 Fermi level. The range is the span of those atoms' line-ups. That span is between single sites of a thin, relaxed slab, and isn't the mean's error. In 173 test designs the innermost atoms alone moved the mean by at most about 0.25 eV.", "bulk_HSE06_and_r2SCAN_edges_seconds_on_16_CPUs": 36, "crystals": ["LaAlO₃ is indexed in R-3c, with a = 5.353 Å, c = 13.077 Å, as DFT relaxed it. It started from the Crystallography Open Database's entry 1521190, which PET-MAD relaxed first.", "Sb is indexed in R-3m, with a = 4.328 Å, c = 11.344 Å, as DFT relaxed it. It started from the Crystallography Open Database's entry 9009655, which PET-MAD relaxed first."], "structure_relaxed_by_PET_MAD": {"cell_angstrom": [[-6.174, -4.37, 0.0], [9.278, -13.109, 0.0], [0.0, 0.0, 33.15]], "elements": ["O", "O", "O", "O", "O", "O", "La", "La", "La", "Al", "Al", "Al", "Al", "Al", "Al", "La", "La", "La", "O", "O", "O", "O", "O", "O", "O", "O", "O", "O", "O", "O", "O", "O", "O", "O", "O", "O", "La", "La", "La", "La", "La", "La", "Al", "Al", "Al", "Al", "Al", "Al", "O", "O", "O", "O", "O", "O", "O", "O", "O", "O", "O", "O", "O", "O", "O", "O", "O", "O", "La", "La", "La", "La", "La", "La", "Al", "Al", "Al", "Al", "Al", "Al", "O", "O", "O", "O", "O", "O", "O", "O", "O", "O", "O", "O", "O", "O", "O", "O", "O", "O", "La", "La", "La", "Al", "Al", "Al", "La", "La", "La", "Al", "Al", "Al", "O", "O", "O", "O", "O", "O", "O", "O", "O", "O", "O", "O", "Sb", "Sb", "Sb", "Sb", "Sb", "Sb", "Sb", "Sb", "Sb", "Sb", "Sb", "Sb", "Sb", "Sb", "Sb", "Sb", "Sb", "Sb", "Sb", "Sb", "Sb", "Sb", "Sb", "Sb", "Sb", "Sb", "Sb", "Sb", "Sb", "Sb", "Sb", "Sb", "Sb", "Sb", "Sb", "Sb", "Sb", "Sb", "Sb", "Sb", "Sb", "Sb", "Sb", "Sb", "Sb", "Sb", "Sb", "Sb"], "positions_angstrom": [[0.993, -7.912, 5.5], [-2.1, -3.542, 5.5], [4.085, -12.282, 5.5], [-0.94, -11.727, 5.5], [-4.033, -7.357, 5.5], [2.152, -16.096, 5.5], [0.005, -9.826, 6.442], [-3.088, -5.456, 6.442], [3.097, -14.195, 6.442], [-0.106, -12.923, 6.59], [-3.198, -8.553, 6.59], [2.987, -17.292, 6.59], [3.235, -11.097, 6.59], [0.142, -6.727, 6.59], [-2.95, -2.358, 6.59], [3.1, -7.653, 6.442], [0.008, -3.283, 6.442], [6.192, -12.022, 6.442], [-1.509, -7.679, 6.476], [-4.602, -3.309, 6.476], [1.583, -12.048, 6.476], [4.621, -9.794, 6.476], [1.528, -5.425, 6.476], [7.713, -14.164, 6.476], [2.24, -9.774, 7.612], [-0.852, -5.405, 7.612], [5.333, -14.144, 7.612], [3.892, -5.561, 7.612], [0.799, -1.192, 7.612], [6.984, -9.931, 7.612], [0.755, -7.495, 8.087], [-2.338, -3.126, 8.087], [3.847, -11.865, 8.087], [-0.627, -12.09, 8.087], [-3.719, -7.72, 8.087], [2.466, -16.459, 8.087], [4.655, -9.821, 9.212], [1.563, -5.452, 9.212], [7.748, -14.191, 9.212], [1.569, -12.007, 9.212], [-1.523, -7.638, 9.212], [-4.616, -3.268, 9.212], [1.569, -8.734, 9.183], [-1.523, -4.365, 9.183], [4.662, -13.104, 9.183], [-1.524, -10.909, 9.183], [-4.617, -6.54, 9.183], [1.568, -15.279, 9.183], [3.17, -7.725, 9.175], [0.078, -3.355, 9.175], [6.262, -12.094, 9.175], [-0.04, -9.735, 9.175], [-3.133, -5.365, 9.175], [3.052, -14.104, 9.175], [3.755, -5.448, 10.459], [0.663, -1.079, 10.459], [6.848, -9.818, 10.459], [2.301, -9.94, 10.459], [-0.791, -5.57, 10.459], [5.394, -14.31, 10.459], [0.928, -7.633, 10.608], [-2.165, -3.263, 10.608], [4.02, -12.002, 10.608], [-0.699, -11.88, 10.608], [-3.792, -7.511, 10.608], [2.393, -16.25, 10.608], [0.03, -9.812, 11.851], [-3.064, -5.443, 11.846], [3.12, -14.183, 11.85], [3.118, -7.632, 11.846], [0.026, -3.261, 11.849], [6.209, -12.003, 11.848], [0.032, -13.09, 11.886], [-3.059, -8.721, 11.887], [3.124, -17.46, 11.888], [3.122, -10.911, 11.888], [0.031, -6.54, 11.887], [-3.063, -2.172, 11.887], [-1.443, -7.728, 11.892], [-4.544, -3.348, 11.892], [1.641, -12.089, 11.897], [4.605, -9.727, 11.893], [1.506, -5.348, 11.894], [7.697, -14.098, 11.897], [2.232, -9.729, 12.989], [-0.885, -5.374, 12.986], [5.313, -14.108, 12.989], [3.913, -5.602, 12.985], [0.842, -1.215, 12.987], [7.011, -9.963, 12.989], [-0.628, -12.058, 13.473], [-3.706, -7.678, 13.467], [2.457, -16.435, 13.469], [0.799, -7.499, 13.465], [-2.311, -3.14, 13.471], [3.868, -11.882, 13.467], [4.668, -9.796, 14.632], [1.592, -5.43, 14.636], [7.757, -14.166, 14.642], [1.694, -8.88, 14.474], [-1.394, -4.51, 14.473], [4.775, -13.254, 14.472], [1.595, -12.004, 14.645], [-1.493, -7.615, 14.638], [-4.588, -3.265, 14.634], [-1.618, -10.74, 14.473], [-4.714, -6.376, 14.472], [1.464, -15.123, 14.471], [3.167, -7.671, 14.605], [0.078, -3.3, 14.554], [6.24, -12.039, 14.575], [0.014, -9.754, 14.558], [-3.082, -5.392, 14.607], [3.099, -14.147, 14.572], [-2.447, -9.558, 15.588], [-5.585, -5.22, 15.592], [0.622, -13.958, 15.599], [2.497, -10.085, 15.593], [-0.553, -5.683, 15.587], [5.592, -14.437, 15.598], [2.604, -13.321, 18.094], [-1.657, -13.883, 18.185], [4.95, -16.658, 18.184], [0.718, -17.197, 18.094], [7.176, -19.984, 18.145], [2.939, -20.513, 18.071], [9.494, -23.24, 18.067], [5.228, -23.785, 18.138], [-1.524, -16.326, 19.667], [0.388, -12.484, 19.712], [0.778, -19.567, 19.712], [2.687, -15.729, 19.668], [2.994, -22.896, 19.691], [4.935, -19.09, 19.684], [5.324, -26.196, 19.679], [7.266, -22.398, 19.687], [0.311, -14.992, 22.358], [2.238, -11.168, 22.358], [2.63, -18.269, 22.358], [4.558, -14.445, 22.358], [4.95, -21.546, 22.358], [6.877, -17.722, 22.358], [7.269, -24.823, 22.358], [9.196, -21.0, 22.358], [2.369, -13.535, 23.868], [-1.878, -14.081, 23.868], [4.688, -16.812, 23.868], [0.442, -17.358, 23.868], [7.008, -20.089, 23.868], [2.761, -20.636, 23.868], [9.327, -23.366, 23.868], [5.081, -23.913, 23.868], [-1.747, -16.448, 26.14], [0.18, -12.625, 26.14], [0.573, -19.725, 26.14], [2.5, -15.902, 26.14], [2.892, -23.002, 26.14], [4.819, -19.179, 26.14], [5.211, -26.28, 26.14], [7.139, -22.456, 26.14], [0.311, -14.992, 27.65], [2.238, -11.168, 27.65], [2.63, -18.269, 27.65], [4.558, -14.445, 27.65], [4.95, -21.546, 27.65], [6.877, -17.722, 27.65], [7.269, -24.823, 27.65], [9.196, -21.0, 27.65]]}, "structure_relaxed_by_DFT": {"cell_angstrom": [[-6.174, -4.37, 0.0], [9.278, -13.109, 0.0], [0.0, 0.0, 33.15]], "elements": ["O", "O", "O", "O", "O", "O", "La", "La", "La", "Al", "Al", "Al", "Al", "Al", "Al", "La", "La", "La", "O", "O", "O", "O", "O", "O", "O", "O", "O", "O", "O", "O", "O", "O", "O", "O", "O", "O", "La", "La", "La", "La", "La", "La", "Al", "Al", "Al", "Al", "Al", "Al", "O", "O", "O", "O", "O", "O", "O", "O", "O", "O", "O", "O", "O", "O", "O", "O", "O", "O", "La", "La", "La", "La", "La", "La", "Al", "Al", "Al", "Al", "Al", "Al", "O", "O", "O", "O", "O", "O", "O", "O", "O", "O", "O", "O", "O", "O", "O", "O", "O", "O", "La", "La", "La", "Al", "Al", "Al", "La", "La", "La", "Al", "Al", "Al", "O", "O", "O", "O", "O", "O", "O", "O", "O", "O", "O", "O", "Sb", "Sb", "Sb", "Sb", "Sb", "Sb", "Sb", "Sb", "Sb", "Sb", "Sb", "Sb", "Sb", "Sb", "Sb", "Sb", "Sb", "Sb", "Sb", "Sb", "Sb", "Sb", "Sb", "Sb", "Sb", "Sb", "Sb", "Sb", "Sb", "Sb", "Sb", "Sb", "Sb", "Sb", "Sb", "Sb", "Sb", "Sb", "Sb", "Sb", "Sb", "Sb", "Sb", "Sb", "Sb", "Sb", "Sb", "Sb"], "positions_angstrom": [[0.993, -7.912, 5.5], [-2.1, -3.542, 5.5], [4.085, -12.282, 5.5], [-0.94, -11.727, 5.5], [-4.033, -7.357, 5.5], [2.152, -16.096, 5.5], [0.005, -9.826, 6.442], [-3.088, -5.456, 6.442], [3.097, -14.195, 6.442], [-0.106, -12.923, 6.59], [-3.198, -8.553, 6.59], [2.987, -17.292, 6.59], [3.235, -11.097, 6.59], [0.142, -6.727, 6.59], [-2.95, -2.358, 6.59], [3.1, -7.653, 6.442], [0.008, -3.283, 6.442], [6.192, -12.022, 6.442], [-1.509, -7.679, 6.476], [-4.602, -3.309, 6.476], [1.583, -12.048, 6.476], [4.621, -9.794, 6.476], [1.528, -5.425, 6.476], [7.713, -14.164, 6.476], [2.24, -9.774, 7.612], [-0.852, -5.405, 7.612], [5.333, -14.144, 7.612], [3.892, -5.561, 7.612], [0.799, -1.192, 7.612], [6.984, -9.931, 7.612], [0.755, -7.495, 8.087], [-2.338, -3.126, 8.087], [3.847, -11.865, 8.087], [-0.627, -12.09, 8.087], [-3.719, -7.72, 8.087], [2.466, -16.459, 8.087], [4.655, -9.821, 9.212], [1.563, -5.452, 9.212], [7.748, -14.191, 9.212], [1.569, -12.007, 9.212], [-1.523, -7.638, 9.212], [-4.616, -3.268, 9.212], [1.569, -8.734, 9.183], [-1.523, -4.365, 9.183], [4.662, -13.104, 9.183], [-1.524, -10.909, 9.183], [-4.617, -6.54, 9.183], [1.568, -15.279, 9.183], [3.17, -7.725, 9.175], [0.078, -3.355, 9.175], [6.262, -12.094, 9.175], [-0.04, -9.735, 9.175], [-3.133, -5.365, 9.175], [3.052, -14.104, 9.175], [3.755, -5.448, 10.459], [0.663, -1.079, 10.459], [6.848, -9.818, 10.459], [2.301, -9.94, 10.459], [-0.791, -5.57, 10.459], [5.394, -14.31, 10.459], [0.928, -7.633, 10.608], [-2.165, -3.263, 10.608], [4.02, -12.002, 10.608], [-0.699, -11.88, 10.608], [-3.792, -7.511, 10.608], [2.393, -16.25, 10.608], [0.032, -9.813, 11.857], [-3.062, -5.445, 11.854], [3.122, -14.184, 11.854], [3.12, -7.632, 11.854], [0.028, -3.262, 11.857], [6.211, -12.002, 11.854], [0.032, -13.09, 11.886], [-3.058, -8.719, 11.888], [3.125, -17.459, 11.886], [3.123, -10.91, 11.887], [0.032, -6.539, 11.888], [-3.062, -2.172, 11.886], [-1.446, -7.722, 11.89], [-4.546, -3.344, 11.888], [1.639, -12.084, 11.892], [4.606, -9.729, 11.888], [1.509, -5.35, 11.89], [7.698, -14.099, 11.892], [2.234, -9.724, 12.981], [-0.876, -5.363, 12.98], [5.318, -14.1, 12.981], [3.923, -5.598, 12.98], [0.845, -1.214, 12.981], [7.02, -9.96, 12.98], [-0.633, -12.06, 13.467], [-3.712, -7.678, 13.464], [2.45, -16.435, 13.463], [0.797, -7.502, 13.464], [-2.313, -3.143, 13.467], [3.866, -11.887, 13.464], [4.67, -9.801, 14.641], [1.591, -5.431, 14.646], [7.758, -14.168, 14.639], [1.701, -8.887, 14.471], [-1.391, -4.514, 14.47], [4.781, -13.26, 14.467], [1.594, -12.004, 14.64], [-1.494, -7.618, 14.646], [-4.592, -3.262, 14.641], [-1.621, -10.735, 14.47], [-4.718, -6.365, 14.471], [1.461, -15.115, 14.466], [3.162, -7.663, 14.592], [0.069, -3.29, 14.546], [6.231, -12.027, 14.563], [0.018, -9.764, 14.548], [-3.077, -5.395, 14.594], [3.105, -14.157, 14.56], [-2.444, -9.55, 15.575], [-5.583, -5.207, 15.58], [0.626, -13.948, 15.584], [2.507, -10.087, 15.58], [-0.546, -5.683, 15.575], [5.601, -14.437, 15.585], [2.644, -13.305, 18.098], [-1.64, -13.855, 18.202], [4.984, -16.659, 18.197], [0.748, -17.17, 18.099], [7.176, -19.986, 18.215], [2.971, -20.527, 18.136], [9.495, -23.21, 18.135], [5.23, -23.79, 18.21], [-1.488, -16.297, 19.666], [0.421, -12.476, 19.722], [0.796, -19.543, 19.718], [2.731, -15.705, 19.663], [3.004, -22.895, 19.758], [4.95, -19.067, 19.738], [5.353, -26.194, 19.737], [7.272, -22.387, 19.756], [0.3, -14.998, 22.304], [2.228, -11.175, 22.304], [2.62, -18.275, 22.304], [4.547, -14.452, 22.304], [4.939, -21.552, 22.304], [6.866, -17.729, 22.304], [7.259, -24.83, 22.304], [9.186, -21.006, 22.304], [2.358, -13.542, 23.814], [-1.888, -14.088, 23.814], [4.678, -16.819, 23.814], [0.431, -17.365, 23.814], [6.997, -20.096, 23.814], [2.75, -20.642, 23.814], [9.317, -23.373, 23.814], [5.07, -23.919, 23.814], [-1.758, -16.455, 26.085], [0.17, -12.631, 26.085], [0.562, -19.732, 26.085], [2.489, -15.908, 26.085], [2.881, -23.009, 26.085], [4.808, -19.186, 26.085], [5.201, -26.286, 26.085], [7.128, -22.463, 26.085], [0.3, -14.998, 27.595], [2.228, -11.175, 27.595], [2.62, -18.275, 27.595], [4.547, -14.452, 27.595], [4.939, -21.552, 27.595], [6.866, -17.729, 27.595], [7.259, -24.83, 27.595], [9.186, -21.006, 27.595]]}, "run_times": ["search of a film's placings with PET-MAD (168 atoms): 148 s on 16 vCPUs (AMD EPYC).", "r²SCAN+rVV10 relaxation of a slab, 5 runs (48 to 168 atoms): 22 to 407 s each on 16 vCPUs (AMD EPYC).", "r²SCAN+rVV10 levels of a slab (168 atoms): 156 s on 16 vCPUs (AMD EPYC)."]}